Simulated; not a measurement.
{"material": "anatase TiO₂ with 1 Be for Ti and 1 interstitial Be in 16 formula units, in the lowest arrangement found, stress-free", "wanted": "its permittivity, soft modes and gap, as a capacitor's dielectric", "series": ["anatase TiO₂ with 1 Be for Ti in 16 formula units, made neutral, in the lowest arrangement found, stress-free: what makes it neutral changes", "anatase TiO₂ with 1 M for Ti and 1 interstitial M in 16 formula units, in the lowest arrangement found, stress-free: M changes", "anatase TiO₂ with n times 1 Be for Ti and 1 interstitial Be, in the lowest arrangement found, stress-free: the share changes"], "method": "Plane-wave PAW DFT in VASP 6.6.1 (a patched build, r10), at 0 K and without spin, in a neutral periodic cell, Ti₁₅Be₂O₃₂. It has a cutoff of 600 eV, mostly the GW potentials, a correction for Pulay stress, and 4 k-points, moved a quarter of a step off Γ. The learned potential PET-MAD relaxed all 6 distinct arrangements of the added and missing atoms. It then searched for distortions from 190 shaken starts, and PBEsol relaxed its lowest 7 minima and went on from the lowest. The arrangements had two searches, of which the second and longer favoured symmetric ones, and replaced the first only if PBEsol put it 3 meV per formula unit lower. Each functional relaxed the atoms and the lattice itself, and went on downhill wherever a vibration at Γ was unstable, alone or with a strain, whose stiffness was taken from the learned potential. So only distortions with this cell's period were tried. Force constants are by central differences: along all 144 directions in PBEsol, and along the soft and polar ones (22 in r²SCAN+rVV10 and 24 in the LDA) in the others, with PBEsol's between the rest. Optical permittivities and Born charges are by perturbation theory, which VASP doesn't have for meta-GGAs. So each permittivity that is labelled r²SCAN+rVV10 has that functional's structure and forces, but PBEsol's optical part and Born charges on that structure. For fields of 1 MV/cm, the atoms are relaxed at fixed strain under the field's forces on their zero-field Born charges, with the symmetry that the field leaves. Gaps are on a finer mesh through Γ. A hybrid's is for the r²SCAN+rVV10 structure, as PBEsol's gap there plus the hybrid's change from it on a coarse mesh. The dielectric-dependent hybrid is PBE0 with its share of exact exchange set to 1 over PBEsol's mean optical permittivity there.", "definitions": "Permittivities are relative and at fixed strain, for one domain with classical ions at 0 K, and have no part from moving walls, hopping defects or carriers. a, b and c are the conventional axes of the ideal anatase structure, as this cell deforms them. Where it shears them, values along a, b and c are along the three perpendicular directions that lie nearest to them. A mean is a third of the trace. A numerical range is for every force constant being 0.1 eV/Å² stiffer or softer, and a permittivity is given as over a value where a direction that carries a dipole is too flat to resolve. The permittivity between two fields is the change in electric displacement over the change in field, each applied to the relaxed cell. An axis's soft mode is the lowest transverse vibration that gives at least a tenth of the ions' permittivity along it, or else the one that gives most. Where several give about a tenth, a slight change in the forces can change which that is. A negative frequency is an imaginary one. A polar distortion is one that allows a polarisation which the ions on their ideal sites wouldn't, and may be only a dopant's off-centring. Shifts are from the nearest ideal sites, less the anions' mean shift. Their polarisation has no part from the electrons, and includes that of the atoms that move around a dopant or vacancy, which isn't ferroelectricity. Space groups hold within 0.012 Å, and coordinations are Hoppe's effective ones. A cell's framework is the bonds of the cations on Ti's sites, up to 1.3 times each one's mean length. The cell counts as its phase while it keeps most of the ideal framework's bonds, gains few others, and keeps roughly its shape, so it may be tilted, distorted, or rebuilt around a dopant.", "known_errors": ["Against measurements, where the first method is judged by marks that were set beforehand. In these checks alone, a cell with any polar distortion counts as having a 1/ε of 0, since none of the measured crystals is ferroelectric.", "1/ε of rutile, anatase, SnO₂ and GeO₂ at room temperature, in r²SCAN+rVV10, PBEsol and the LDA: 7 values are off by a mean 27%, 31% and 21%, or with signs −23%, −31% and −19% (mark 20%). That misses.", "1/ε of rutile, titanates and BaZrO₃ under 50 K, in r²SCAN+rVV10, PBEsol and the LDA: 6 values are off by a mean 32%, 49% and 31%, or with signs −27%, −49% and −2.7% (mark 20%). That misses.", "1/ε between undoped oxides or their axes, in r²SCAN+rVV10, PBEsol and the LDA: 20 changes are off by 23%, 24% and 26% of their mean size (mark 50%); the sign is right in 20, 20 and 20 of 20 (mark 80%). That passes. Scored again afterwards, with each polar cell's own permittivity: 20 changes are off by 24%, 26% and 26% of their mean size; the sign is right in 20, 19 and 20 of 20.", "1/ε with doping or alloying, in rutile, perovskites and MgO, where Al in rutile has only a sign, in r²SCAN+rVV10, PBEsol and the LDA: 7 changes are off by 132%, 122% and 136% of their mean size (mark 50%); the sign is right in 8, 5 and 7 of 10 (mark 80%). That misses. Scored again afterwards, with each polar cell's own permittivity: 7 changes are off by 62%, 72% and 63% of their mean size; the sign is right in 8, 6 and 7 of 10.", "SrTiO₃'s permittivity between ±1 MV/cm at room temperature, from a fit that is probably extrapolated, and which of two directions in rutile a field lowers more, in r²SCAN+rVV10, PBEsol and the LDA: 1 value is off by 39%, 54% and 17%, or with signs 39%, 54% and 17% (mark 30%); the sign is right in 1, 1 and 1 of 1 (mark 100%). That misses.", "Undoped oxides' soft modes at room temperature, in r²SCAN+rVV10, PBEsol and the LDA: 11 values are off by a mean 17%, 27% and 15%, or with signs −14%, −27% and −9% (mark 15%). That misses.", "Undoped oxides' lattice constants at room temperature, in r²SCAN+rVV10, PBEsol and the LDA: 12 values are off by a mean 0.2%, 0.3% and 1.2%, or with signs −0.2%, −0.3% and −1.2% (mark 0.5%). That passes.", "Undoped oxides' optical permittivity, which for the first method is PBEsol's on its structure, in r²SCAN+rVV10, PBEsol and the LDA: 7 values are off by a mean 15%, 16% and 15%, or with signs 15%, 16% and 15% (mark 10%). That misses.", "Undoped oxides' gaps, mostly optical ones, in HSE06, the dielectric-dependent hybrid, r²SCAN+rVV10, PBEsol and the LDA: 18 values are off by a mean 8%, 6%, 29%, 42% and 40%, or with signs −2.6%, 3.0%, −29%, −42% and −40% (mark 10%); 11 changes are off by 38%, 20%, 38%, 48% and 43% of their mean size (mark 50%); the sign is right in 10, 11, 10, 9 and 10 of 11 (mark 80%). That passes.", "A ferroelectric cell's permittivity is that of one frozen domain. So a dopant or strain that makes it more polar can lower it here, and yet raise it at room temperature, by bringing the Curie point nearer. No such permittivity has a check against measurements.", "A finer k-mesh moved a soft mode's force constant by up to 0.1 eV/Å² in rutile, anatase and SrTiO₃, which is about 3% of a permittivity of 100, and 30% of one of 1,000. Equivalent axes can differ by as much. Four cases were repeated whole on finer meshes, which moved their gaps by under 1%.", "In the first 63 repeats in Quantum ESPRESSO, with other potentials, PBEsol's 1/ε differed by a median 3%. Soft crystals differed more: KTaO₃'s permittivity was about 330 here and 2,500 there, and BaO's 109 and 75.", "A doped cell is one arrangement, and not an average over them. So the arrangement, and the cell's shape, can decide the sign of a change, and of a trend with the share.", "The learned potential slightly favours polar forms. Of the first 135 cells that were searched again from another seed, two ended lower, by 1 and 4 meV per formula unit. "], "doubts": ["Some of these results are doubtful; see the notes after them."], "static_permittivity_along_a_b_c": {"r²SCAN+rVV10": [38.8, 53.8, 23.7], "PBEsol": [42.0, 58.4, 24.9], "LDA": [36.9, 48.4, 23.3]}, "mean_static_permittivity": {"r²SCAN+rVV10": 38.8, "PBEsol": 41.7, "LDA": 36.2}, "optical_permittivity_along_a_b_c": {"PBEsol on the r²SCAN+rVV10 structure": [6.12, 6.51, 5.9], "PBEsol": [6.1, 6.49, 5.89], "LDA": [6.16, 6.54, 5.93]}, "along b (the most polarisable axis in PBEsol)": {"static_permittivity's_numerical_range": {"r²SCAN+rVV10": [53.0, 54.7], "PBEsol": [57.3, 59.5], "LDA": [47.8, 49.1]}, "permittivity_between_fields_of_±1_MV_per_cm": {"r²SCAN+rVV10": 53.5, "PBEsol": 58.0, "LDA": 48.2}, "polarisation_gained_in_each_field_uC_per_cm2": {"r²SCAN+rVV10": [4.73, 4.57], "PBEsol": [5.17, 4.91], "LDA": [4.2, 4.15]}, "energy_stored_in_each_field_J_per_cm3": {"r²SCAN+rVV10": [2.37, 2.27], "PBEsol": [2.6, 2.42], "LDA": [2.09, 2.06]}}, "soft_mode_along_a_b_c_per_cm": {"r²SCAN+rVV10": [256, 237, 334], "PBEsol": [244, 228, 326], "LDA": [252, 237, 348]}, "its_share_of_the_ions'_permittivity": {"r²SCAN+rVV10": [0.12, 0.18, 0.1], "PBEsol": [0.11, 0.23, 0.14], "LDA": [0.1, 0.33, 0.19]}, "the_cell's_lowest_and_highest_optical_vibration_per_cm": {"PBEsol": [73, 895]}, "gap_eV": {"r²SCAN+rVV10": 2.65, "PBEsol": 2.27, "LDA": 2.24, "HSE06": 3.81, "dielectric-dependent hybrid": 3.74}, "dielectric-dependent_hybrid's_share_of_exact_exchange": 0.162, "space_group": {"r²SCAN+rVV10": "P1, with a polar distortion", "PBEsol": "P1, with a polar distortion", "LDA": "P1, with a polar distortion"}, "a_b_c_A": {"r²SCAN+rVV10": [3.772, 3.779, 9.526], "PBEsol": [3.772, 3.775, 9.542], "LDA": [3.741, 3.746, 9.446]}, "angles_deg": {"r²SCAN+rVV10": [90.1, 90.1, 90.0], "PBEsol": [90.1, 90.2, 90.0], "LDA": [90.1, 90.1, 90.0]}, "volume_per_formula_unit_A3": {"r²SCAN+rVV10": 33.94, "PBEsol": 33.97, "LDA": 33.09}, "mean_polar_shift_of_Ti_along_a_b_c_A": {"r²SCAN+rVV10": [-0.045, -0.005, 0.02], "PBEsol": [-0.046, -0.005, 0.019], "LDA": [-0.043, -0.004, 0.021]}, "polarisation_of_the_ions'_shifts_by_formal_charges_uC_per_cm2": {"r²SCAN+rVV10": 12.3, "PBEsol": 12.3, "LDA": 12.3}, "what_explains_them_in_r²SCAN+rVV10": {"by_element": {"Ti": {"mean_bond_A": 1.935, "shortest_bond_A": 1.72, "coordination": 5.7, "largest_shift_A": 0.45, "mean_PBEsol_born_charge_along_a_b_c_e": [5.89, 6.31, 5.48]}, "Be": {"mean_bond_A": 1.651, "shortest_bond_A": 1.625, "coordination": 3.9, "largest_shift_A": 0.45, "mean_PBEsol_born_charge_along_a_b_c_e": [2.1, 2.32, 2.07]}, "O": {"largest_shift_A": 0.81, "mean_PBEsol_born_charge_along_a_b_c_e": [-2.89, -3.1, -2.7]}}, "framework's_bonds": {"ideal": 96, "lost": 3, "new": 0}, "valence_edge": {"over_the_mean_potential_at_the_oxygen_cores_eV": 122.37, "elements'_shares": {"O": 0.96}}, "conduction_edge": {"over_the_mean_potential_at_the_oxygen_cores_eV": 125.02, "elements'_shares": {"Ti": 0.95, "O": 0.05}}}, "changes": {"from": "anatase TiO₂, stress-free", "1000 over the mean static permittivity": {"r²SCAN+rVV10": 4.8, "PBEsol": 4.7, "LDA": 5.2, "methods_agree_on_the_sign": "yes"}, "the permittivity between fields of ±1 MV/cm along the most polarisable axis": {"r²SCAN+rVV10": -3.8, "PBEsol": -4.6, "LDA": -4.9, "methods_agree_on_the_sign": "yes"}, "the gap, in eV": {"r²SCAN+rVV10": 0.1, "PBEsol": 0.13, "LDA": 0.13, "HSE06": 0.12, "dielectric-dependent hybrid": 0.24, "methods_agree_on_the_sign": "yes"}}, "r²SCAN+rVV10_structure": {"cell_A": [[7.543, -0.002, -0.009], [-0.002, 7.558, -0.005], [-0.011, -0.006, 9.526]], "fractional_positions": {"Ti": "0.0067 0.9987 0.0001; 0.1937 0.2492 0.5015; 0.9923 0.2531 0.2430; 0.2546 0.9998 0.7466; 0.0041 0.5056 0.9973; 0.2476 0.7499 0.4973; 0.9979 0.7518 0.2516; 0.2546 0.5005 0.7461; 0.4913 0.9955 0.0036; 0.5056 0.2517 0.2706; 0.7523 0.9993 0.7462; 0.4931 0.5075 0.0009; 0.7498 0.7501 0.5055; 0.5025 0.7506 0.2546; 0.7524 0.4918 0.7358", "Be": "0.7538 0.2099 0.5278; 0.7178 0.2513 0.0362", "O": "0.0113 0.9996 0.2063; 0.2374 0.2504 0.7114; 0.9603 0.2459 0.4502; 0.2525 0.9793 0.9601; 0.2446 0.0045 0.5412; 0.0345 0.2516 0.0381; 0.2481 0.2527 0.3128; 0.0023 0.9917 0.7962; 0.0093 0.5037 0.2063; 0.2560 0.7506 0.7031; 0.0017 0.7534 0.4569; 0.2526 0.5217 0.9584; 0.2424 0.4963 0.5406; 0.9731 0.7512 0.0386; 0.2497 0.7503 0.2907; 0.0007 0.5094 0.7942; 0.4878 0.9999 0.2078; 0.7559 0.2484 0.7000; 0.5696 0.2471 0.4440; 0.7534 0.0557 0.9673; 0.7583 0.9953 0.5498; 0.4962 0.2512 0.0332; 0.7527 0.2504 0.2051; 0.4998 0.0022 0.7952; 0.4898 0.5030 0.2072; 0.7436 0.7525 0.7209; 0.4988 0.7515 0.4586; 0.7533 0.4459 0.9678; 0.7594 0.5140 0.5466; 0.5332 0.7512 0.0391; 0.7503 0.7536 0.2946; 0.5012 0.4991 0.7929"}}, "notes_on_the_results": {"doubts": ["In r²SCAN+rVV10, PBEsol and the LDA the cell is polar, so its permittivity may be a frozen ferroelectric's, and far from that at room temperature."]}, "run_times": ["a search with the learned potential PET-MAD (49 atoms): 245 s on 16 vCPUs (Intel Xeon).", "a search with the learned potential PET-MAD (49 atoms): 286 s on 32 vCPUs (AMD EPYC).", "PBEsol relaxation in VASP, 8 runs (49 atoms): 216 to 451 s each on 32 vCPUs (AMD EPYC, Intel Xeon).", "PBEsol forces on displaced atoms in VASP, 12 runs (49 atoms): 1,564 to 3,808 s each on 32 vCPUs (AMD EPYC, Intel Xeon).", "r²SCAN+rVV10 relaxation in VASP (49 atoms): 1,448 s on 32 vCPUs (AMD EPYC).", "PBEsol permittivity and Born charges by perturbation theory in VASP, 2 runs (49 atoms): 1,670 to 1,702 s each on 32 vCPUs (AMD EPYC, Intel Xeon).", "r²SCAN+rVV10 forces on displaced atoms in VASP, 9 runs (49 atoms): 748 to 1,906 s each on 32 vCPUs (AMD EPYC, Intel Xeon).", "r²SCAN+rVV10 relaxation under constant forces in VASP, 2 runs (49 atoms): 1,133 to 1,348 s each on 32 vCPUs (AMD EPYC).", "r²SCAN+rVV10 levels on a fine mesh in VASP (49 atoms): 1,624 s on 32 vCPUs (AMD EPYC).", "PBEsol relaxation under constant forces in VASP, 2 runs (49 atoms): 242 to 477 s each on 32 vCPUs (AMD EPYC, Intel Xeon).", "PBEsol levels on a fine mesh in VASP, 2 runs (49 atoms): 583 to 1,024 s each on 32 vCPUs (AMD EPYC, Intel Xeon).", "LDA relaxation in VASP (49 atoms): 517 s on 32 vCPUs (AMD EPYC).", "LDA forces on displaced atoms in VASP, 5 runs (49 atoms): 193 to 1,067 s each on 32 vCPUs (AMD EPYC, Intel Xeon).", "LDA permittivity and Born charges by perturbation theory in VASP (49 atoms): 1,811 s on 32 vCPUs (Intel Xeon).", "LDA relaxation under constant forces in VASP, 2 runs (49 atoms): 240 to 309 s each on 32 vCPUs (AMD EPYC, Intel Xeon).", "LDA levels on a fine mesh in VASP (49 atoms): 682 s on 32 vCPUs (AMD EPYC).", "HSE06 single point in VASP (49 atoms): 1,087 s on 32 vCPUs (Intel Xeon).", "dielectric-dependent hybrid single point in VASP (49 atoms): 1,718 s on 32 vCPUs (AMD EPYC)."]}